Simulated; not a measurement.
{"formula": "Mg7Sn", "space_group": "I4/mmm", "property": "electric field gradients and quadrupole couplings", "method": {"name": "r²SCAN", "program": "dft", "known_error": "In our tests on 74 crystals, 83 quadrupole couplings of various elements lay typically 10% from the measured ones, and within 25% four times in five, though small ones can be far off."}, "notes": ["The gradients are for atoms at rest. Vzz is the tensor's principal value of largest size. A coupling is the size of eQVzz/h, for the isotope's tabulated quadrupole moment Q (Stone, IAEA, INDC(NDS)-0833, 2021). A site's number counts its element's sites in the structure's order.", "Spin–orbit coupling is left out, which can move the gradients at and beside Sn. In our tests it moved some heavy elements' by next to nothing, and Bi's in Bi₂Se₃ by over half."], "caution": "Some of these results are doubtful; see the notes after them.", "structure": {"cell": {"a": 4.476, "c": 17.97}, "sites": [["Mg", "2a", 0, 0, 0], ["Mg", "4e", 0, 0, 0.2479], ["Mg", "8g", 0, 0.5, 0.1243], ["Sn", "2b", 0, 0, 0.5]], "relaxed_in": "r²SCAN", "starting_structure": "a calculated one from the Alexandria database"}, "values": {"sites": {"Mg1": {"Vzz_1e21_V_per_m2": -0.27, "asymmetry": 0.0, "Vzz_axis": "along c", "isotope": "25Mg", "quadrupole_coupling_size_MHz": 1.3, "highest_NQR_line_MHz": 0.39}, "Mg2": {"Vzz_1e21_V_per_m2": -0.15, "asymmetry": 0.0, "Vzz_axis": "along c", "isotope": "25Mg", "quadrupole_coupling_size_MHz": 0.73, "highest_NQR_line_MHz": 0.219}, "Mg3": {"Vzz_1e21_V_per_m2": -0.2, "asymmetry": 0.36, "Vzz_axis": "at right angles to c", "isotope": "25Mg", "quadrupole_coupling_size_MHz": 0.965, "highest_NQR_line_MHz": 0.283}, "Sn": {"Vzz_1e21_V_per_m2": 3.55, "asymmetry": 0.0}}}, "ground_state": {"method": "r²SCAN", "program": "dft", "energy_above_hull_meV_per_atom": 42, "magnetic_order": "none"}, "notes_on_the_results": {"notes": ["At Mg1, a coarser mesh of k-points changes the gradient by 15%.", "At Mg2, a coarser mesh of k-points changes the gradient by 6%.", "At Sn, a coarser mesh of k-points may change the gradient by up to a quarter, or by 0.04 × 10²¹ V/m² where it is small."]}, "run_times": {"this_property": ["r²SCAN single point with electric field gradients (8 atoms, 2,352 k-points): 7 s on 16 vCPUs (AMD EPYC).", "r²SCAN single point with electric field gradients (8 atoms, 1,125 k-points): 13 s on 4 vCPUs (AMD EPYC).", "Together these used 2.7 vCPU-minutes."]}}